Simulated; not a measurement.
{"formula": "BeSnAsP", "space_group": "I2_12_12_1", "property": "doping limits", "method": {"name": "r²SCAN supercells of the charged native defects, at one k-point, corrected for their size, and set against HSE06's band edges", "program": "VASP 6.6.1, with our DFT code for the band edges and the permittivity, and pydefect 0.10.1 for the correction", "known_error": "Where two crystals' limits differed by 0.75 eV or more, the one with the lower value had reached the higher measured carrier density in 26 of 26 p-type pairs, mostly against three oxides, and 36 of 47 n-type ones, and in wide gaps the limits can be too hopeful by 0.7 eV or more."}, "notes": ["The limits are from vacancies of Be, Sn, As and P; interstitial Be, Sn, As and P; the antisites P on Be, P on Sn, As on Be, As on Sn, Be on P, Be on As, Sn on Be, Be on Sn, Sn on P and Sn on As. Net charges are in brackets, with any spin. With its electrons paired, each is taken at its usual charges, or, if it has none, at growing charges of both signs, up to one that is too great for it, and beyond 4 only as far as its ions' full charges lead. Unpaired electrons are tried where one of those states has a level for them. A listed state needn't be the defect's stable one anywhere in the gap, and at a high charge may include carriers that the host traps beside it. The supercell has 48 atoms, and its images lie 10.3 Å apart. There, at one mean-value k-point, away from Γ, VASP relaxed 121 defect structures with PBEsol, and then, with r²SCAN, each defect's best at each charge that it held. A relaxation stops, often at its first step in the second functional, once it is predicted to gain under 4 meV more in the first or 8 meV in the second, and that gain is counted. One that runs out of steps may have up to 50 meV left. The size correction (after Kumagai and Oba) uses a static permittivity of 12.4 to 12.6 by axis.", "A limit is the Fermi level at which the first of these native defects costs nothing, and says nothing of whether a dopant dissolves or is shallow."], "caution": "Some of these results are doubtful; see the notes after them.", "structure": {"cell": {"a": 5.509, "b": 5.508, "c": 11.087}, "sites": [["Be", "4c", 0, 0.25, 0.1321], ["Sn", "4c", 0, 0.25, 0.6268], ["As", "4b", 0.25, 0.443, 0], ["P", "4a", 0.2026, 0, 0.25]], "relaxed_in": "r²SCAN", "starting_structure": "a calculated one from the Open Quantum Materials Database"}, "values": {"host_band_gap_eV": 1.38, "p_type_limit_above_valence_band_eV": -0.24, "n_type_limit_below_conduction_band_eV": 0.07, "growth_for_these_limits": "the best for each doping"}, "ground_state": {"method": "r²SCAN", "program": "our DFT code", "energy_above_hull_meV_per_atom": 8, "magnetic_order": "none"}, "notes_on_the_results": {"notes": ["Aligned by the mean electrostatic potential, HSE06's valence-band top lies 0.23 eV below r²SCAN's, and its conduction-band bottom 0.15 eV above r²SCAN's, whose gap is 0.99 eV with the supercell's settings. These values leave out spin–orbit coupling, which narrows the ground state's gap by 0.04 eV. The chemical potentials are bounded by the crystal's competing phases, calculated in our DFT code with r²SCAN at 0 K. Any lower form of its own formula is ignored. These energies put the crystal 8 meV per atom above its competing phases of other formulas, which is within the functional's error, so it is taken as level with them, which narrows the chemical potentials' range or fixes them.", "p-type limit: −0.24 eV, counted from the valence-band top into the gap, and so inside the band. Only with the Fermi level there would Sn on Be (2+) cost nothing. By HSE06's edges that is too near the edge to tell whether p-type doping is hindered. This is with chemical potentials, counted from the elements at 0 K, of −0.23 eV for Be, 0.00 eV for Sn, −0.39 eV for As and −0.49 eV for P, in equilibrium with elemental Sn, solid BeP₂ from the Materials Project, solid BeSnAs₂ from the Materials Project and solid Be₃P₂ (structure by analogy). The limit depends on how stable solid Be₃P₂ really is, for which only a predicted structure was used.", "In that growth, with the Fermi level at the valence-band top, the formation energies, in the order in which the donors would pin it, are 0.48 eV for Sn on Be (2+), 1.35 eV for interstitial Be (2+), 2.09 eV for P on Be (3+), 2.21 eV for As on Be (3+), 0.95 eV for the As vacancy (+), 1.04 eV for As on Sn (+), 1.06 eV for P on Sn (+), 1.08 eV for the P vacancy (+), 2.19 eV for As on Be (2+, spin 1/2), 2.37 eV for P on Be (2+, spin 1/2), 4.02 eV for interstitial P (3+), 4.03 eV for interstitial As (3+), 4.30 eV for Be on P (3+), 6.02 eV for interstitial Sn (4+), 5.16 eV for interstitial Sn (3+, spin 1/2), 3.62 eV for interstitial As (2+, spin 1/2), 3.65 eV for interstitial P (2+, spin 1/2), 4.21 eV for interstitial Sn (2+), 2.23 eV for interstitial Be (+, spin 1/2), 2.27 eV for Be on As (+), 2.36 eV for Be on P (+), 2.53 eV for As on Be (+), 2.89 eV for P on Be (+), 2.90 eV for interstitial P (+), 3.16 eV for interstitial As (+) and 5.30 eV for interstitial Sn (+, spin 1/2). Where a defect costs more at a greater charge, by these energies it never takes that charge with the Fermi level in the gap. Sn on Be (2+) has 2 P at 2.49 Å and 2 As at 2.55 Å, where Be had 2 P at 2.20 Å and 2 As at 2.27 Å.", "n-type limit: 0.07 eV, counted from the conduction-band bottom into the gap. With the Fermi level there, Be on Sn (2−) costs nothing. By HSE06's edges that is too near the edge to tell whether n-type doping is hindered. This is with chemical potentials, counted from the elements at 0 K, of −0.70 eV for Be, 0.00 eV for Sn, −0.15 eV for As and −0.25 eV for P, in equilibrium with elemental Sn, solid BeP₂ from the Materials Project, solid BeSnAs₂ from the Materials Project and solid SnAs (structure by analogy). The limit depends on how stable solid SnAs really is, for which only a predicted structure was used.", "In that growth, with the Fermi level at the conduction-band bottom, the formation energies, in the order in which the acceptors would pin it, are −0.15 eV for Be on Sn (2−), 0.54 eV for the Be vacancy (2−), 2.51 eV for the Sn vacancy (4−), 2.24 eV for the As vacancy (3−), 2.32 eV for the Sn vacancy (3−, spin 1/2), 0.88 eV for Sn on P (−), 0.95 eV for Sn on As (−), 1.15 eV for the As vacancy (−), 3.60 eV for Be on As (3−), 3.67 eV for Be on P (3−), 2.46 eV for the Sn vacancy (2−, spin 1), 1.26 eV for the P vacancy (−), 3.84 eV for interstitial As (3−), 4.08 eV for interstitial P (3−), 2.91 eV for Be on As (2−, spin 1/2), 2.91 eV for Be on P (2−, spin 1/2), 2.73 eV for interstitial P (−), 2.86 eV for Be on As (−, spin 1), 2.90 eV for the Sn vacancy (−, spin 3/2), 2.95 eV for Be on P (−) and 3.11 eV for interstitial As (−). Where a defect costs more at a greater charge, by these energies it never takes that charge with the Fermi level in the gap. Be on Sn (2−) has 2 P at 2.26 Å and 2 As at 2.31 Å, where Sn had 2 P at 2.54 Å and 2 As at 2.59 Å.", "The P vacancy (3+), the P vacancy (2+), the As vacancy (3+), the As vacancy (2+), Be on P (5+), Be on P (2+), Be on P (4+), Be on As (3+), Be on As (2+) and the Be vacancy (−) are left out, since each doesn't hold that charge here, and takes electrons from the valence band or from distant atoms. The P vacancy (3−), the P vacancy (2−), the As vacancy (2−), the As vacancy (4−), interstitial P (2−), interstitial As (2−) and interstitial As (4−) are left out, since each doesn't hold that charge here, and gives electrons to the conduction band or to distant atoms. Whether a defect holds a charge was tested only in PBEsol or r²SCAN, so a state that is left out might be held with the Fermi level between r²SCAN's band edge and HSE06's. Both limits lie beyond r²SCAN's own band edges, so such a state could pin the Fermi level sooner. A hole or an electron in a wide orbital that is made of a band's own states is taken to move with that band's edge from r²SCAN to HSE06. The formation energies above include that change, which is 0.23 eV for interstitial P (2+, spin 1/2), 0.15 eV for interstitial Be (+, spin 1/2), 0.46 eV for interstitial Sn (4+), 0.23 eV for interstitial Sn (3+, spin 1/2), 0.15 eV for interstitial Sn (+, spin 1/2), 0.46 eV for Be on P (3+), 0.31 eV for the As vacancy (3−), 0.31 eV for interstitial P (3−), 0.31 eV for Be on P (3−) and 0.31 eV for Be on As (3−).", "The remaining notes are on the crystal's structure and ground state.", "At its size, the gap in r²SCAN is typically 20 to 40% too narrow, by our tests, and can be under half the real one."]}, "run_times": {"this_property": ["Our DFT code, r²SCAN single point (8 atoms, 48 k-points): 8 s on 4 vCPUs (AMD EPYC).", "Our DFT code, HSE06 single point with band energies (8 atoms, 5×5×5 k-mesh, bands at 4 k-points): 99 s on 16 vCPUs (AMD EPYC).", "Our DFT code, r²SCAN single point with band energies (8 atoms, 128 k-points, bands at 4 k-points): 10 s on 4 vCPUs (AMD EPYC).", "Our DFT code, r²SCAN DFPT Γ-point phonons, permittivity and Born charges with their ground state (8 atoms, 128 k-points, 432-point k-mesh for the density and further k-points of its own for the field's response): 3.2 min on 16 vCPUs (AMD EPYC).", "pydefect, finite-size charge corrections, 172 runs: 2 to 3 s each on 4 vCPUs (AMD EPYC), summing to 7.0 min.", "Its runs, timed or not, include those on the perfect crystal, and any on an element, but not those behind its hull of competing phases."]}}